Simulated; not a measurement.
{"formula": "Cs4PCl", "space_group": "R-3m", "property": "relaxed structure and formation energy", "method": {"name": "r²SCAN+rVV10", "program": "dft"}, "notes": ["The hull is built from a list of measured and predicted phases of these elements, in the same method. Most of those were relaxed by a learned potential and then loosely by DFT, which in a few left the potential's cell as it was.", "A label such as Cs1 counts that element's sites, in the structure's order.", "The formation energy is relative to bcc Cs, black P (measured enthalpies usually start from red P or else from white P, which lies higher) and Cl₂ molecules.", "Our list of phases has no other structure of this formula, so none was compared."], "caution": "Some of these results are doubtful; see the notes after them.", "values": {"formation_energy_eV_per_atom": -0.955, "energy_above_hull_meV_per_atom": 58, "cohesive_energy_eV_per_atom": 2.28, "band_gap_eV": 0.17, "gap_is_direct": false, "least_direct_gap_eV": 0.55, "density_g_per_cm3": 3.5, "volume_Å3_per_atom": 47.26, "magnetic_order": "none", "dimensions_of_bonding": 3, "is_polar": false, "nearest_neighbours_Å": {"Cs–P": 3.3, "Cs–Cl": 3.58}, "neighbours": {"Cs1": "1 P at 3.30 Å and 3 Cl at 3.68 Å [CsPCl₃ tetrahedron]", "Cs2": "1 Cl at 3.58 Å and 3 P at 3.60 Å [CsClP₃ tetrahedron, angles 105 to 114°]", "P": "8 Cs (2 at 3.30 and 6 at 3.60 Å) [PCs₈ cube]", "Cl": "8 Cs (2 at 3.58 and 6 at 3.68 Å) [ClCs₈ cube]"}, "shortest_distances_of_other_pairs_Å": {"Cs–Cs": 3.93}, "lowest_mixture_of_other_formulas": [{"formula": "Cs3P", "space_group": "P6_3cm", "share_of_atoms": 0.667, "formation_energy_eV_per_atom": -0.35, "structure_is_by_analogy": true}, {"formula": "CsCl", "space_group": "Pm-3m", "share_of_atoms": 0.333, "formation_energy_eV_per_atom": -2.341, "structure_is_from": "the Materials Project"}], "energy_above_that_mixture_meV_per_atom": 58}, "structure": {"cell": {"a": 6.038, "c": 26.945}, "sites": [["Cs", "6c", 0, 0, 0.1225], ["Cs", "6c", 0, 0, 0.3672], ["P", "3a", 0, 0, 0], ["Cl", "3b", 0, 0, 0.5]], "relaxed_in": "r²SCAN+rVV10", "before_relaxation": {"source": "a calculated one from the Alexandria database", "space_group": "C2/m", "cell": {"a": 10.78, "b": 6.136, "c": 9.971, "beta": 110.44}, "sites": [["Cs", "4i", 0.1195, 0, 0.3571], ["Cs", "4i", 0.3649, 0, 0.0967], ["P", "2a", 0, 0, 0], ["Cl", "2d", 0, 0.5, 0.5]]}}, "notes_on_the_results": {"notes": ["DFT reaches this structure both by itself and after a learned potential has taken the relaxation's first steps. No distortion of lower symmetry was looked for, except any that an order of spins or orbitals brings, so the crystal may be unstable against one.", "With a gap as narrow as this crystal's, r²SCAN+rVV10 can put the wrong valley lowest, as it does in Ge.", "The crystal's relaxation began in space group C2/m with 6 atoms in the primitive cell, and ended within 0.03 Å of the higher symmetry of space group R-3m.", "No moments survive from a start with parallel spins.", "The band gap is indirect, from the zone-boundary point k = (0.5, 0, 0.5) to Γ. The least direct gap lies at Γ. Here k is in the reciprocal axes of the conventional cell.", "In r²SCAN+rVV10, a gap as narrow as this crystal's is often half the real one, or less."], "on_the_method": {"known_error": "On compounds with a large volume per atom in our tests, it missed measured formation enthalpies by 0.06 eV per atom and volumes by 1.7% on average. Its competing phases and elements may have used any of our builds. Put on one zero, their energies agreed within 0.13 meV per atom in nine of ten, but about one magnetic run in fifty ended in another state."}}, "run_times": {"relaxation_and_ground_state": ["The learned potential PET-MAD, first guess at the structure, which DFT may not use (6 atoms): 15 s on 4 vCPUs (AMD EPYC).", "r²SCAN+rVV10 single point, 4 runs (6 atoms): from 6 s (48 k-points, light settings) to 14 s (30 k-points, spin-polarised) on 4 vCPUs (Intel Xeon), summing to 41 s.", "r²SCAN+rVV10 relaxation, 2 runs (6 atoms): 8 s (144 k-points, 2 steps) and 11 s (72 k-points, 7 steps) on 16 vCPUs (Intel Xeon).", "r²SCAN+rVV10 relaxation (6 atoms, 30 k-points, 5 steps): 12 s on 4 vCPUs (Intel Xeon).", "r²SCAN+rVV10 single point with band energies (6 atoms, 75 k-points, bands at 150 k-points): 8 s on 16 vCPUs (Intel Xeon).", "r²SCAN+rVV10 single point with band energies (6 atoms, 75 k-points, bands at 43 k-points): 18 s on 4 vCPUs (Intel Xeon).", "Together these used 13 vCPU-minutes."]}}